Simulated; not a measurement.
{"formula": "MgAu6Sn", "space_group": "P4/mmm", "property": "Mössbauer parameters", "of": {"nucleus": "119Sn"}, "method": {"name": "r²SCAN", "program": "dft", "known_error": "In our tests its isomer shifts missed 27 measured ones by 0.12 mm/s on average, and its splittings were typically a quarter off, and too large for tin(II)."}, "notes": ["The parameters are for atoms at rest. Velocities are for the γ ray of 23.87 keV. The splitting has the sign of eQVzz, for the excited level's tabulated quadrupole moment Q of −132 mb (Stone, IAEA, INDC(NDS)-0833, 2021).", "The isomer shift is against CaSnO₃ or SnO₂, from the density at the nucleus by a straight line that is fitted to the measured shifts of 27 sites. How well it ranks similar crystals hasn't been tested.", "Spin–orbit coupling is left out, which can move the gradients at and beside Au and Sn. In our tests it moved some heavy elements' by next to nothing, and Bi's in Bi₂Se₃ by over half."], "values": {"sites": {"Sn": {"isomer_shift_mm_per_s": 2.23, "quadrupole_splitting_mm_per_s": -0.3, "Vzz_1e21_V_per_m2": 3.65, "asymmetry": 0, "Vzz_axis": "along c"}}}, "structure": {"cell": {"a": 4.123, "c": 8.561}, "sites": [["Mg", "1a", 0, 0, 0], ["Au", "1c", 0.5, 0.5, 0], ["Au", "1d", 0.5, 0.5, 0.5], ["Au", "4i", 0, 0.5, 0.2372], ["Sn", "1b", 0, 0, 0.5]], "relaxed_in": "r²SCAN", "starting_structure": "a calculated one from the Alexandria database"}, "ground_state": {"method": "r²SCAN", "program": "dft", "energy_above_hull_meV_per_atom": 65, "magnetic_order": "none"}, "notes_on_the_results": {"notes": ["By Löwdin's projections, Sn's valence shell holds 1.72 s and 2.99 p electrons, of which the p orbital along the axis of Vzz holds 1.02 electrons, and the two across it 0.99 each on average. These counts move charge from anions to cations, so they compare only between sites with like neighbours, and to about 0.03 electron. In our tests an imbalance of under 0.2 electron followed the gradient poorly. In a few test crystals an s electron was worth about +3.6 mm/s of shift, and a p electron −0.4."]}, "run_times": {"this_property": ["r²SCAN single point with electric field gradients (8 atoms, 2,700 k-points): 21 s on 16 vCPUs (Intel Xeon).", "r²SCAN single point with electric field gradients (8 atoms, 1,210 k-points): 46 s on 4 vCPUs (Intel Xeon).", "r²SCAN single point (8 atoms, 576 k-points): 33 s on 4 vCPUs (Intel Xeon).", "Together these used 11 vCPU-minutes."]}}